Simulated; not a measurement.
{"material": "amorphous Si₆₁Ca₂₀Al₁₀Na₉ oxide", "family": "silicate glasses and oxynitrides", "design": {"base": "Si", "second": "Na", "second_percent": 9, "third": "Ca", "third_percent": 20, "fourth": "Al", "fourth_percent": 10, "nitrogen": 0}, "nominal_atomic_percent": {"Al": 3.82, "Ca": 7.65, "Na": 3.44, "O": 61.76, "Si": 23.33}, "method": "The learned potential PET-MAD-S 1.6 cooled 6 melts of about 101 atoms (starting temperature 3900 to 4200 K) at 86 to 93 K/ps, with its pressure corrected to DFT's, to 45% of their starting temperature, and then to 300 K in a few ps. r²SCAN+rVV10 then relaxed each glass's atoms and volume at 0 K. Springs kept the hot anions from pairing. So fast a quench leaves more disorder than a real glass has, and the composition may really crystallise or unmix. VASP then calculated the cells in r²SCAN+rVV10 at one k-point, without spin. A cell counts as relaxed if no force is over 0.15 eV/Å. A learned potential proposes how the ions follow a strain or a field, and directions in which it slides are pinned. That can leave one cell's modulus a fifth too high. The moduli are Voigt's averages, an upper bound. Neighbours are counted within 1.32 times the cation's usual distance to its three nearest anions, and their means are over the cations. The mean bond length averages each kind of bond's median. The formation energy is from the elements' crystals and molecules, whose runs had their own cutoff and k-meshes, with no correction. The electrons' responses are plain r²SCAN's. The spectrum is of independent electrons on a finer mesh, with the empty bands raised by HSE06's shift. Tauc's line is fitted where α is 30,000 to 200,000 per cm, and no gap is given where it ends well below the cells' lowest transitions. The index is at 633 nm, from ε∞ in a finite field, with that spectrum's dispersion.", "check_against_measurements": {"summary": "Against measurements on dense films and bulk glasses of oxides and oxynitrides, this method's mean error, and its root-mean-square error in a change, were: density 1% low and 5% (45 cases); Young's modulus 18% low and 21% (29 cases); index 1% high and 3% (34 cases); dielectric constant κ 3% low and 37% (76 cases); Tauc gap 13% low and 23% (31 cases, and 1 with no value). Over amorphous materials of all sorts, they were 1% high and 2% for 50 bond lengths, and 1% high and 13% for 53 coordination numbers. No formation energy or thermal conductivity was compared.", "properties": {"density": {"bar": "met", "least_change_taken_as_resolved": "12%"}, "Young's modulus": {"bar": "missed, with an error in a change of 21% (23% among films), against a bar of 11% and 64% for predicting no change", "least_change_taken_as_resolved": "26%"}, "refractive index": {"bar": "missed, with an error in a change of 4.1% among films, against a bar of 3.5% and 19% for predicting no change", "least_change_taken_as_resolved": "7%"}, "dielectric constant κ": {"bar": "missed, with an error in a change of 37% (45% among films), against a bar of 15% and 90% for predicting no change", "least_change_taken_as_resolved": "57%"}, "Tauc gap": {"bar": "missed, with an error in a change of 23%, against a bar of 9% and 39% for predicting no change", "least_change_taken_as_resolved": "26%"}, "mean bond length": {"bar": "missed, with an error in a change of 2.7% among films, against a bar of 2% and 22% for predicting no change", "least_change_taken_as_resolved": "4%"}, "mean coordination number": {"bar": "missed, with an error in a change of 13% (15% among films), against a bar of 10% and 69% for predicting no change", "least_change_taken_as_resolved": "17%"}}}, "density_g_per_cm3": {"mean": 2.623, "standard_error": 0.02, "cells": 6}, "youngs_modulus_gpa": {"mean": 71.907, "standard_error": 1.39, "cells": 6}, "refractive_index": {"mean": 1.57, "standard_error": 0.003, "cells": 4}, "static_dielectric_constant": {"mean": 6.955, "standard_error": 0.1, "cells": 4}, "tauc_gap_ev": {"mean": 6.506, "standard_error": 0.035, "cells": 4}, "mean_coordination": {"mean": 4.602, "standard_error": 0.027, "cells": 6}, "mean_bond_length_angstrom": {"mean": 1.941, "standard_error": 0.007, "cells": 6}, "formation_energy_ev_per_atom": {"mean": -3.052, "standard_error": 0.007, "cells": 6}, "reuss_lower_bound_on_youngs_modulus_gpa": 63.657, "neighbours": {"Al": {"O": {"number": 4.217, "median_distance_angstrom": 1.762}}, "Ca": {"O": {"number": 6.065, "median_distance_angstrom": 2.403}}, "Na": {"O": {"number": 5.714, "median_distance_angstrom": 2.485}}, "O": {"Al": {"number": 0.26, "median_distance_angstrom": 1.762}, "Ca": {"number": 0.748, "median_distance_angstrom": 2.403}, "Na": {"number": 0.322, "median_distance_angstrom": 2.485}, "Si": {"number": 1.52, "median_distance_angstrom": 1.629}}, "Si": {"O": {"number": 4.021, "median_distance_angstrom": 1.629}}}, "spectrum": {"note": "Near and below the gap it includes the defect states that so fast a quench leaves.", "photon_energy_ev": [5.5, 6.0, 6.5, 7.0, 7.5, 8.0, 8.5, 9.0, 9.5], "epsilon_2": [0.002, 0.011, 0.035, 0.105, 0.212, 0.368, 0.659, 1.113, 1.468]}, "notes_on_the_results": {"remarks": ["HSE06's highest filled and lowest empty levels at Γ, which may be a defect's, lie 5.99, 5.40, 5.51, 5.54 eV apart in the cells. It puts the six levels on each side of the gap 1.16 eV further apart, on average, than r²SCAN does.", "Tauc's line is fitted to the cells' mean r²SCAN spectrum of independent electrons, raised by that much, where α is 30,000 to 200,000 cm⁻¹. α first reaches 10,000 cm⁻¹ at 6.65 eV and 100,000 cm⁻¹ at 8.20 eV.", "The cells' own indices are 1.570, 1.576, 1.570, 1.563, and those cells' mean density is 2.641 g/cm³."]}, "run_times": ["melt and quench on the learned potential PET-MAD-S 1.6 (with VASP's single points, to correct its pressure), 6 runs (99 to 104 atoms): 6,769 to 11,620 s each on 4 vCPUs (AMD EPYC).", "r²SCAN+rVV10 relaxation in VASP, 6 runs (99 to 104 atoms): 581 to 1,749 s each on 16 vCPUs (AMD EPYC, Intel Xeon).", "r²SCAN response to a field in VASP, 4 runs (99 to 104 atoms): 875 to 2,484 s each on 16 vCPUs (AMD EPYC, Intel Xeon).", "r²SCAN+rVV10 force constants in VASP, 4 runs (99 to 104 atoms): 880 to 1,234 s each on 16 vCPUs (AMD EPYC, Intel Xeon).", "r²SCAN+rVV10 elastic constants in VASP, 6 runs (99 to 104 atoms): 1,283 to 2,035 s each on 16 vCPUs (AMD EPYC, Intel Xeon).", "HSE06 levels in VASP, 4 runs (99 to 104 atoms): 129 to 260 s each on 16 vCPUs (AMD EPYC, Intel Xeon).", "r²SCAN optical spectrum in VASP, 4 runs (99 to 104 atoms): 401 to 573 s each on 16 vCPUs (AMD EPYC, Intel Xeon)."]}